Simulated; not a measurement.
{"formula": "Pr2O2Te", "space_group": "I4/mmm", "property": "point defect", "of": {"defect": "interstitial Te"}, "method": {"name": "HSE06 supercell at one k-point, with the atoms held where r²SCAN left them after a search in PBEsol, and corrected for its size", "program": "VASP 6.6.1, with our DFT code for the band gap and the permittivities, and pydefect 0.10.1 for the correction"}, "notes": ["Charges from 0 to −2 were calculated, in a supercell of 60 atoms whose images lie 11.6 Å apart. There, at one mean-value k-point, away from Γ, VASP relaxed eleven defect structures with PBEsol, and then, with r²SCAN, the best at each charge that the defect held. A relaxation stops, often at its first step in the second functional, once it is predicted to gain under 4 meV more in the first or 8 meV in the second, and that gain is counted. One that runs out of steps may have up to 50 meV left. The size correction (after Kumagai and Oba) uses a static permittivity of 14 to 23 by axis.", "Only its likeliest places were calculated, so a lower one may have been missed. Only the nearest neighbours are listed, so longer bonds may be left out.", "The remaining notes are on the crystal's structure and ground state.", "Pr is calculated as trivalent, with its 4f electrons held in the core, so their moment and levels are left out. Its PAW file is pslibrary's, regenerated with an added f projector that was set by agreement with VASP.", "Pr's filled 4f level can really lie above the anions' bands, and narrow the gap greatly.", "The gap in r²SCAN is usually too narrow, unless a real 4f level lies inside it.", "With spin–orbit coupling a gap in r²SCAN is usually too narrow, so it needn't be nearer the real one than the gap without.", "The ground state's values with spin–orbit coupling are our DFT code's without it, plus the changes that VASP finds in r²SCAN, since our DFT code can't add it with our PAW files that hold 4f electrons in the core."], "caution": "The crystal's structure or ground state is in some doubt; see the notes after the results.", "values": {"host_band_gap_eV": 2.36, "stable_charges": [0], "further_charges_may_be_stable": true, "transition_levels": []}, "structure": {"cell": {"a": 4.097, "c": 13.063}, "sites": [["Pr", "4e", 0, 0, 0.3406], ["O", "4d", 0, 0.5, 0.25], ["Te", "2a", 0, 0, 0]], "relaxed_in": "r²SCAN", "starting_structure": "a measured one from the Crystallography Open Database"}, "ground_state": {"method": "r²SCAN", "program": "our DFT code", "energy_above_hull_meV_per_atom": 0, "magnetic_order_without_4f_moments": "none"}, "notes_on_the_results": {"notes": ["VASP then ran HSE06 on one of the defect's structures and on the perfect cell, with the atoms held. Those are the states that were stable in r²SCAN or might become so, and the hybrid hasn't tested any other charge. The valence-band top is the perfect cell's highest level, moved by r²SCAN's step from its k-point to the true top, and the gap of 2.4 eV is HSE06's by our DFT code. These values leave out spin–orbit coupling, which narrows the ground state's gap by 0.12 eV. The 4f electrons of Pr are held in the core, so any band edge, level or trapping that they would bring is left out.", "The defect is neutral at every Fermi level, with no level found in the gap. No positive state was found to be stable in the gap. No negative state was found to be stable in the gap.", "Counting from the valence-band top, the study from r²SCAN's energies, in the same gap, has no level in the gap.", "At a charge of 0, it has 2 Te at 2.73 to 3.16 Å and 4 Pr at 3.14 Å, and one Te atom has moved 1.4 Å away from it.", "A real Pr ion may take a hole itself, and turn tetravalent, so a state or level that has holes on other atoms may not be real. No run was made at a positive charge, since the search stops where PBEsol shows no level of the defect's own for more holes, so such a state isn't ruled out.", "The remaining notes are on the crystal's structure and ground state.", "The ground state's band edges weren't searched for again with spin–orbit coupling, so its gap with that may be too wide."], "on_the_method": {"known_error": "This sort of defect wasn't checked systematically, but donors' levels deeper than 0.1 eV were 0.3 eV from measured ones on average, and anion vacancies' 0.5 eV."}}, "run_times": {"this_property": ["Our DFT code, r²SCAN single point (5 atoms, 100 k-points): 9 s on 4 vCPUs (Intel Xeon).", "Our DFT code, HSE06 single point with band energies (5 atoms, 147 k-points, bands at 4 k-points): 44 s on 16 vCPUs (AMD EPYC).", "Our DFT code, r²SCAN single point with band energies (5 atoms, 147 k-points, bands at 4 k-points): 11 s on 4 vCPUs (Intel Xeon).", "Our DFT code, r²SCAN DFPT Γ-point phonons, permittivity and Born charges with their ground state (5 atoms, 147 k-points, 256-point k-mesh for the field's response in a reduced basis, 1,872-point k-mesh for the sum of the electric susceptibility): 3.2 min on 4 vCPUs (Intel Xeon).", "pydefect, finite-size charge corrections, 3 runs: 2 to 3 s each on 4 vCPUs (Intel Xeon), summing to 8 s.", "Its runs, timed or not, include those on the perfect crystal, and the semilocal search for the defect's structures."]}}